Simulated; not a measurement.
{"material": "amorphous Sn₆₆Zn₂₇Hf₇ oxide", "nominal_atomic_percent": {"Hf": 2.56, "O": 63.37, "Sn": 24.18, "Zn": 9.89}, "how_its_cells_were_made": "The learned potential PET-MAD-S 1.6 cooled 6 melts of about 101 atoms (starting temperature 3200 to 4000 K) at 71 to 88 K/ps, with its pressure corrected to DFT's, to 45% of their starting temperature, and then to 300 K in a few ps. VASP, in r²SCAN+rVV10 without spin, then relaxed each glass's atoms and volume at 0 K. Springs kept the hot anions from pairing. So fast a quench leaves more disorder than a real glass has, and the composition may really crystallise or unmix.", "cell": "Number 4 of 6. One cell's values scatter about the glass's.", "atoms_in_the_cell": {"Hf": 2, "O": 64, "Sn": 25, "Zn": 10}, "structure": {"method": "A learned potential's quench, last relaxed in r²SCAN+rVV10 by our DFT code.", "cubic_cell_side_angstrom": 10.776, "positions_angstrom": {"Hf": [[7.57, 4.54, 8.76], [4.26, 5.13, 8.66]], "O": [[9.65, 8.04, 3.18], [7.85, 9.87, 8.57], [7.69, 8.14, 10.63], [10.55, 5.5, 6.46], [8.02, 5.02, 6.92], [9.42, 5.44, 9.43], [6.09, 0.19, 5.02], [2.77, 9.41, 7.11], [2.41, 9.34, 9.91], [2.09, 6.97, 6.42], [10.44, 5.43, 3.61], [5.49, 3.38, 0.87], [4.19, 5.77, 10.65], [8.9, 0.29, 6.09], [7.84, 8.66, 5.58], [6.35, 1.96, 3.02], [7.84, 6.09, 4.61], [4.87, 5.97, 6.49], [9.8, 0.85, 9.79], [10.42, 8.04, 5.78], [10.39, 9.03, 0.26], [3.15, 3.26, 9.59], [6.28, 6.09, 9.01], [3.34, 1.44, 2.12], [0.23, 7.51, 8.71], [0.33, 10.57, 4.22], [2.09, 5.51, 9.28], [5.17, 8.76, 10.38], [5.74, 3.69, 8.65], [8.36, 10.55, 3.35], [1.0, 1.26, 0.8], [6.25, 0.85, 7.93], [6.71, 5.91, 1.26], [1.54, 0.7, 8.79], [0.84, 2.35, 6.38], [4.18, 0.69, 10.26], [9.25, 2.06, 1.74], [9.74, 6.63, 1.09], [3.08, 4.13, 1.57], [8.19, 4.28, 2.55], [6.94, 0.89, 0.29], [5.13, 5.22, 3.66], [1.67, 7.62, 3.53], [3.9, 7.23, 8.6], [0.35, 3.37, 8.91], [3.63, 1.41, 7.37], [4.14, 7.51, 1.76], [0.2, 4.04, 1.09], [1.66, 6.97, 0.68], [8.96, 2.86, 4.78], [5.89, 3.33, 5.7], [4.49, 8.14, 4.71], [3.02, 10.59, 4.09], [8.36, 7.49, 8.11], [0.85, 2.44, 3.43], [2.45, 4.98, 4.49], [8.19, 3.13, 10.32], [5.06, 10.09, 2.49], [3.18, 4.09, 7.15], [5.59, 8.87, 7.35], [8.43, 2.52, 7.9], [1.79, 9.59, 1.85], [3.67, 2.6, 4.49], [6.9, 7.83, 2.91]], "Sn": [[8.79, 6.82, 6.3], [1.0, 6.27, 4.91], [10.05, 3.55, 2.95], [0.42, 7.95, 1.9], [9.53, 9.52, 4.58], [9.73, 2.09, 6.49], [3.33, 7.63, 10.52], [3.93, 7.79, 6.64], [7.03, 10.2, 6.69], [0.75, 10.49, 10.36], [7.31, 2.64, 1.38], [4.2, 4.38, 5.34], [3.74, 2.42, 0.45], [0.38, 5.45, 8.38], [4.88, 5.23, 1.68], [8.36, 6.37, 2.58], [9.43, 7.46, 9.99], [2.06, 2.57, 7.95], [4.65, 1.05, 3.75], [10.25, 2.62, 10.7], [6.57, 8.09, 8.96], [1.48, 0.61, 2.85], [3.38, 8.8, 3.15], [3.4, 10.62, 8.57], [7.81, 1.01, 9.26]], "Zn": [[6.18, 7.81, 1.11], [5.43, 10.47, 0.59], [1.72, 5.03, 0.4], [7.76, 1.36, 4.21], [6.72, 9.63, 3.46], [5.94, 6.87, 4.37], [2.41, 3.5, 3.26], [5.34, 2.36, 7.26], [1.05, 8.44, 7.23], [7.47, 4.22, 5.19]]}}, "density": {"method": "The volume that VASP's r²SCAN+rVV10 gave after the learned potential's quench.", "known_error": "It was 4% from the measured density (root mean square) in 45 oxide glasses and dense films.", "g_per_cm3": 6.64}, "thermal_conductivity": {"method": "Calculated by the harmonic theory of Allen and Feldman, in r²SCAN+rVV10 without spin, by our plane-wave PAW DFT code. That relaxed the cell's atoms again at its volume, to 0.003 eV/Å, and found its force constants by perturbation theory, at 500 eV and Γ. They were interpolated to 4×4×4 wavevectors, with the long-ranged forces of the Born charges. A mode's diffusivity sums its couplings to the others by the heat flux, and we gave that sum's delta function a Gaussian's standard deviation of 1.1 meV, which is four spacings of the lower half of the modes. The modes have Bose–Einstein statistics, and the structure is frozen at every temperature. Anharmonicity, the long free paths of sound waves, any electrons' heat and a film's interfaces are left out.", "known_error": "It usually reads low, and it failed its check on films. For about 55 bulk oxide glasses at room temperature, it gave a median 0.8 of the measured value, and 0.65 to 1.1 for eight in ten. About a quarter of those were measured as diffusivities, which we multiplied by our own heat capacities. For 19 oxide and nitride films the median was 0.8 too, but that range was 0.5 to 1.6, and it predicted the changes between one laboratory's films no better than assuming none. In–Zn and In–Ga–Zn oxides read 0.45 to 0.75, and no oxide of Hf or Zr could be checked. Other temperatures are nearly unchecked, and the cold values can be much lower still, as Si₃N₄'s was at 100 K.", "at_300_k_w_per_m_k": 0.811, "along_x_y_and_z_at_300_k_w_per_m_k": [0.82, 0.807, 0.806], "by_temperature_w_per_m_k": {"100 K": 0.436, "150 K": 0.582, "200 K": 0.686, "250 K": 0.759, "300 K": 0.811, "400 K": 0.875, "500 K": 0.91, "600 K": 0.931}}, "dielectric_response": {"method": "Perturbation theory in r²SCAN+rVV10 by our DFT code, on a shifted 2×2×2 mesh, with the ions' part from the harmonic modes at Γ. One soft mode can dominate that part in a cell.", "known_error": "These weren't themselves checked against measurements. In 356 oxide cells both constants were a median 2% above those of a method in VASP, whose static constant erred by about 25% against measured oxides. That one was 1.6 to 1.8 times too high for five of nine films with much La or Zr, and only 0.4 to 0.6 of the four highest measured constants, those of Nb₂O₅, SrTa₂O₆, LaLuO₃ and a bismuth borate.", "electronic_dielectric_constant": 4.31, "static_dielectric_constant": 14.4, "mean_born_charges_e": {"Hf": 4.95, "O": -2.1, "Sn": 4.12, "Zn": 2.14}}, "run_times": ["r²SCAN+rVV10 relaxation, perturbation theory with a field and Allen–Feldman sums in our DFT code (101 atoms): 652 s on 16 vCPUs (AMD EPYC)."]}